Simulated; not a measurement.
{"formula": "AgAsO3", "space_group": "C2/m", "property": "Seebeck coefficient against doping and temperature", "of": {"carriers": "holes"}, "method": {"name": "Boltzmann equation at a constant relaxation time, on HSE06's bands with spin–orbit coupling, as our own script fitted them to its levels and r²SCAN's", "program": "The DFT code and BoltzTraP2 26.3.1", "known_error": "In our tests on 16 doped crystals with gaps under 1 eV in r²SCAN, it missed 66 measured coefficients by 20 μV/K in the median, and nine in ten by under 70."}, "notes": ["BoltzTraP2 interpolated the bands from 292 k-points that symmetry leaves distinct, and misses further points near the edges by about 1 meV.", "Each mass is that of one parabolic band with as many holes and the same conductivity or Seebeck coefficient.", "While one sign of carrier conducts, the coefficient depends on how the relaxation time changes with energy, and not on its length. The second set of values has scattering in proportion to the density of states, which in doped crystals missed measurements by more, nearly always falling short, and sometimes had the wrong sign.", "The highest power factor is sought among the dopings of 10¹⁷ to 10²¹ per cm³ that give the coefficient the carriers' own sign, and leave the Fermi level within 0.5 eV of the gap.", "Doping only moves the Fermi level in the static crystal's bands, which is crude at 10²¹ per cm³. Phonon drag and polarons are left out, and whether the crystal can be so doped or so heated isn't calculated.", "The remaining notes are on the crystal's structure and ground state.", "r²SCAN puts Cu's and Ag's filled d levels too high, so such a compound's gap is typically 0.8 to 1.5 eV too narrow, and can close."], "caution": "Some of these results are doubtful; see the notes after them.", "values": {"net_doping_per_cm3": [1e+18, 1e+19, 1e+20, 1e+21], "seebeck_coefficient_microvolt_per_K": {"300 K": [621, 422, 227, 66], "600 K": [695, 497, 300, 116], "900 K": [740, 541, 344, 154]}, "seebeck_coefficient_with_scattering_by_density_of_states_microvolt_per_K": {"300 K": [590, 392, 199, 46], "600 K": [661, 462, 266, 79], "900 K": [698, 500, 302, 107]}, "seebeck_coefficient_by_axis_microvolt_per_K": {"best conducting": {"300 K": [619, 421, 226, 65], "600 K": [694, 495, 298, 115], "900 K": [736, 538, 340, 149]}, "second": {"300 K": [623, 425, 229, 66], "600 K": [698, 500, 303, 120], "900 K": [748, 550, 353, 167]}, "third": {"300 K": [660, 461, 263, 76], "600 K": [723, 525, 326, 130], "900 K": [775, 576, 379, 191]}}, "conductivity_over_relaxation_time_1e18_per_ohm_m_s": {"300 K": [0.024, 0.24, 2.4, 22], "600 K": [0.022, 0.22, 2.2, 20], "900 K": [0.019, 0.19, 1.9, 17]}, "conductivity_over_relaxation_time_by_axis_1e18_per_ohm_m_s": {"best conducting": {"300 K": [0.06, 0.6, 5.9, 52], "600 K": [0.054, 0.54, 5.3, 48], "900 K": [0.046, 0.46, 4.6, 41]}, "second": {"300 K": [0.011, 0.11, 1.1, 10], "600 K": [0.01, 0.1, 1.0, 9.4], "900 K": [0.0092, 0.092, 0.92, 8.4]}, "third": {"300 K": [0.002, 0.02, 0.21, 2.9], "600 K": [0.0024, 0.024, 0.24, 2.6], "900 K": [0.0024, 0.024, 0.24, 2.4]}}, "fermi_level_below_the_valence_band_top_eV": {"300 K": [-0.13, -0.07, 0.0, 0.12], "600 K": [-0.31, -0.19, -0.06, 0.11], "900 K": [-0.5, -0.32, -0.14, 0.07]}, "conductivity_mass_in_electron_masses": {"300 K": [1.2, 1.2, 1.2, 1.3], "600 K": [1.3, 1.3, 1.3, 1.4], "900 K": [1.5, 1.5, 1.5, 1.6]}, "seebeck_mass_in_electron_masses": {"300 K": [2.7, 2.7, 2.6, 2.3], "600 K": [2.4, 2.4, 2.4, 2.2], "900 K": [2.2, 2.2, 2.2, 2.1]}, "highest_power_factor_over_relaxation_time_1e10_W_per_m_K2_s": {"300 K": 14, "600 K": 30, "900 K": 41}, "doping_at_that_power_factor_per_cm3": {"300 K": 3e+20, "600 K": 5e+20, "900 K": 8e+20}, "seebeck_coefficient_at_that_power_factor_microvolt_per_K": {"300 K": 154, "600 K": 165, "900 K": 175}, "gap_of_these_bands_eV": 1.97}, "structure": {"cell": {"a": 4.998, "b": 8.443, "c": 6.243, "beta": 112.3}, "sites": [["Ag", "4i", 0.2101, 0, 0.4165], ["As", "4g", 0, 0.3299, 0], ["O", "4i", 0.3041, 0, 0.8196], ["O", "8j", 0.2218, 0.3085, 0.8219]], "relaxed_in": "r²SCAN", "starting_structure": "a calculated one from the Open Quantum Materials Database"}, "ground_state": {"method": "r²SCAN", "program": "dft", "energy_above_hull_meV_per_atom": 7, "magnetic_order": "none"}, "notes_on_the_results": {"notes": ["The bands are r²SCAN's, corrected by a fit to HSE06's own levels at 47 k-points. Near the edges the fit misses a point that is left out of it by about 4 meV, on average.", "The bands have a gap of 1.97 eV, against a gap of 0.84 eV in r²SCAN with spin–orbit coupling.", "Within 0.3 eV of their top, the valence bands have maxima at Γ (one valley) and at the zone-boundary point k = (0, 1, 0) (one valley, 0.28 eV lower). Here k is in the reciprocal axes of the conventional cell. Valleys with a barrier of under 15 meV between them count as one.", "The values without an axis are for grains of all orientations side by side. In so low a symmetry the axes are the conductivity's principal ones, which are found anew at each doping and temperature. It can conduct under 5% as well along the third as it does at best, so the coefficient there is of little use.", "The remaining notes are on the crystal's structure and ground state.", "The crystal lies 7 meV per atom above another structure of this formula, one from the Materials Project in space group R-3."]}, "run_times": {"this_property": ["r²SCAN+SOC single point with band energies, 5 runs (10 atoms, 180 k-points): from 12 s (bands at 15 k-points) to 24 s (bands at 146 k-points) on 16 vCPUs (AMD EPYC), summing to 78 s.", "Gaussian-process model of a hybrid's correction to the bands, 3 runs: 1 to 2 s each on 4 vCPUs (AMD EPYC), summing to 5 s.", "HSE06+SOC single point with band energies, 2 runs (10 atoms, 36 k-points, light settings): 51 s (bands at 14 k-points) and 59 s (bands at 18 k-points) on 16 vCPUs (AMD EPYC).", "BoltzTraP2, band interpolation and Boltzmann transport (10 atoms, 5 bands, 292 irreducible k-points): 7 s on 4 vCPUs (AMD EPYC).", "BoltzTraP2, band interpolation and search for valleys (10 atoms, 5 bands, 292 irreducible k-points): 4 s on 4 vCPUs (AMD EPYC).", "Together these used 51 vCPU-minutes."]}}